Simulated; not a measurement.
{"property": "migration barrier, by several methods", "host": "Y2O3", "host_structure": "bixbyite", "defect": "interstitial Ni", "charge": 2, "unpaired_electrons": 2, "definition": "The highest point of the lowest path that was found on which the guest can travel without end in at least one direction, counted from the defect's lowest form (a form is a relaxed local minimum), at a fixed charge and spin. As for diffusion in equilibrium, the path needn't pass through that form, though a guest that starts there has to get out of it first. The guest may take a host atom's site while that atom stays beside it (within 3.3 Å for the lowest form, unless the path has a lower one, and about 4.7 Å on the way, or 0.3 Å more in the larger cell). It leaves out the energy to form the defect, and any trapping at others. That path is r²SCAN's, for travel in all three dimensions. A rough first look in r²SCAN tried the charges +2, +1 and 0. This one was taken as the lowest of those over part of the gap. It needn't be the stable one at a given Fermi level.", "in_every_method": "The structures are r²SCAN's, in fixed supercells on the host's r²SCAN lattice, and the other methods' values are at those. A method shares the doubts of those that it builds on. There is no zero-point, thermal or spin–orbit term, and the two functionals have no added dispersion term. The number of unpaired electrons is held. A charged cell has a uniform background, and no correction, which would nearly cancel in a barrier.", "check_against_measurements": "The only measured barriers of interstitials in oxides were of H, Li and He in TiO₂, SnO₂ and In₂O₃. The methods agreed far better with each other than with those. The search can miss a lower form or path, which no later method would mend, and a measured barrier can include trapping or be along a harder direction.", "methods": [{"method": "r²SCAN", "program": "dft", "how": "Plane-wave PAW DFT, on the host's r²SCAN lattice, with the supercell fixed and all atoms free. Forms were relaxed from many starts and joined by climbing-image elastic bands, in r²SCAN at 420 eV, in 80 sites with one mean-value k-point. The search then went on from its low forms and hops in 320 sites with the Γ point. In all it took 80 relaxations and 21 bands in r²SCAN. r²SCAN's barrier is from single points on the deciding structures, at 520 eV with one mean-value k-point. Those runs were made earlier, and aren't among the times below.", "known_error": "It missed 5 measured barriers in oxides by 0.42 eV on average (at worst 1.16 too low).", "barrier_eV": 1.17}, {"method": "HSE06", "program": "dft", "how": "r²SCAN's value, plus the change from r²SCAN to HSE06 in self-consistent single points, in 80 sites at 520 eV with one mean-value k-point.", "known_error": "It missed 5 measured barriers in oxides by 0.44 eV on average (at worst 1.17 too low).", "barrier_eV": 1.24}, {"method": "RPA+ on r²SCAN's orbitals", "program": "dft", "how": "r²SCAN's value, plus the change from r²SCAN to exact exchange with random-phase correlation and a local short-range correction, evaluated once on r²SCAN's orbitals. That is for the whole cell of 80 sites at 500 eV, without the cores' correlation, at the one k-point (½, ½, 0).", "known_error": "It missed 5 measured barriers in oxides by 0.47 eV on average (at worst 1.16 too low). Another k-point moved its change by up to 0.24 eV in a test with a small gap, and by 0.03 or less in four others.", "barrier_eV": 1.2, "each_run_with_its_scf": ["21.1 minutes on 32 vCPUs, with 26 GiB", "24.0 minutes on 32 vCPUs, with 26 GiB"]}, {"method": "RPA+ on HSE06's orbitals", "program": "dft", "how": "HSE06's value, plus the change from HSE06 to exact exchange with random-phase correlation and a local short-range correction, evaluated once on HSE06's orbitals. That is for the whole cell of 80 sites at 500 eV, without the cores' correlation, at the one k-point (½, ½, 0).", "known_error": "It missed 5 measured barriers in oxides by 0.47 eV on average (at worst 1.16 too low). Other k-points moved its change by up to 0.05 eV in five hops in Si and Ge.", "barrier_eV": 1.24, "each_run_with_its_scf": ["33.5 minutes on 32 vCPUs, with 31 GiB", "28.1 minutes on 32 vCPUs, with 31 GiB"]}, {"method": "CCSD(T) embedded in RPA+", "program": "dft", "how": "The value in RPA+ on HSE06's orbitals, plus the change when coupled cluster with singles, doubles and perturbative triples replaces it for a region around the defect, in the same cell and at the same k-point. It keeps about 8 to 11 virtual natural orbitals for each occupied one, with an MP2 correction for more. The rest of the crystal stays in RPA+.", "known_error": "It missed 5 measured barriers in oxides by 0.46 eV on average (at worst 1.13 too low). A larger region or more virtual orbitals moved it by up to 0.03 eV in five simple closed-shell hops.", "why_null": "It wasn't run, since a region of whole shells, with all the nearest neighbours of the atoms that change, would have over about 33 occupied orbitals, the limit that was set for these machines' memory.", "barrier_eV": null}], "structures": {"about": "r²SCAN's places in the smaller cell, in Å, of the atoms near the change, at the minimum and then at the saddle, where like atoms are paired by nearness. The saddle needn't lie beside the minimum, so the arrows needn't show a single hop, and an atom's periodic image may be nearer to the guest than the place that is shown.", "unit_cell_ang": [[10.609, 0.0, 0.0], [0.0, 10.609, 0.0], [0.0, 0.0, 10.609]], "supercell_ang": [[0.0, 10.609, 0.0], [10.609, 0.0, 0.0], [0.0, 0.0, -10.609]], "atoms": ["Ni 0.00 0.00 0.00 → 1.88 -1.88 0.81", "O 1.15 -3.73 1.29 → 1.22 -3.53 1.32", "O 3.73 -1.29 1.15 → 3.59 -1.28 1.17", "O 1.45 -1.23 -1.02 → 1.63 -1.29 -0.96", "O -1.23 -1.02 -1.45 → -1.28 -1.19 -1.63", "O -1.02 -1.45 1.23 → -1.17 -1.65 1.24", "O -1.45 1.23 1.02 → -1.58 1.25 1.16", "O 1.23 1.02 1.45 → 1.30 1.20 1.61", "O 1.02 1.45 -1.23 → 1.18 1.63 -1.28", "Y 2.66 -2.66 2.66 → 2.89 -2.86 3.04", "Y -0.02 -2.80 -0.32 → -0.26 -2.76 -0.46", "Y 2.80 0.32 -0.02 → 2.72 0.59 -0.04", "Y -0.31 0.02 2.80 → -0.30 -0.02 2.63", "Y 0.31 -0.01 -2.80 → 0.32 0.04 -2.65", "Y 0.02 2.80 0.31 → -0.01 2.68 0.36", "Y -2.80 -0.31 0.01 → -2.67 -0.33 0.00", "O 1.29 -1.15 3.74 → 1.37 -1.24 3.68", "O 4.04 -4.15 1.62 → 4.05 -4.15 1.63", "Y 2.68 -4.97 0.02 → 2.67 -4.96 -0.01"]}, "run_times": ["r²SCAN single point, in the DFT code, 2 runs (81 atoms): 16 to 22 s each on 16 vCPUs (AMD EPYC).", "HSE06 single point, in the DFT code, 2 runs (81 atoms): 116 to 241 s each on 16 vCPUs (AMD EPYC).", "RPA+ single point on r²SCAN's orbitals, in the DFT code, 2 runs (81 atoms): 1,266 to 1,441 s each on 32 vCPUs (AMD EPYC).", "RPA+ single point on HSE06's orbitals, in the DFT code, 2 runs (81 atoms): 1,689 to 2,011 s each on 32 vCPUs (AMD EPYC)."]}